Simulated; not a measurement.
{"formula": "Cu2V2O7", "space_group": "C2/m", "property": "magnetic ground state among collinear orders", "method": {"name": "r²SCAN+U (U = 3 eV on Cu and 1 eV on V)", "program": "dft", "known_error": "It can choose the wrong order, or give one to a crystal that really has none, and on three antiferromagnets of divalent Cu in our tests, r²SCAN with a U made the strongest coupling 1.3 to 1.9 times the measured one. Its competing phases and elements may have used any of our builds. Put on one zero, their energies agreed within 0.13 meV per atom in nine of ten, but about one magnetic run in fifty ended in another state."}, "notes": ["The moments are spins alone, and a site's is that within a sphere whose radius is about 0.4 of its atom's shortest bond.", "A label such as O3 counts that element's sites, in the structure's order.", "In our tests on ten oxides and oxychlorides of divalent Cu, the gap in r²SCAN with a U missed measured ones by 0.4 eV on average, and was from 1.0 too narrow to 0.4 too wide."], "caution": "Some of these results are doubtful; see the notes after them.", "values": {"magnetic_order": "antiferromagnetic", "kind_of_order_is_decided_in_this_method": true, "net_moment_μB_per_formula_unit": 0.0, "site_moments_μB": {"Cu": [0.71, -0.71], "O3": [0.04, -0.04]}, "list_of_orders": [{"order": "the ground state's order (spins opposed in all of the Cu–Cu pairs at 2.94 Å, all at 3.91 Å and none at 5.09 Å)", "energy_meV_per_magnetic_atom": -5.9}, {"order": "spins opposed in all of the Cu–Cu pairs at 2.94 Å, none at 3.91 Å and all at 5.09 Å", "energy_meV_per_magnetic_atom": -4.6}, {"order": "spins opposed in none of the Cu–Cu pairs at 2.94 Å, none at 3.91 Å and all at 5.09 Å", "energy_meV_per_magnetic_atom": -4.5}, {"order": "spins opposed in none of the Cu–Cu pairs at 2.94 Å, half at 3.91 Å and none at 5.09 Å", "energy_meV_per_magnetic_atom": -4.2}, {"order": "parallel spins", "energy_meV_per_magnetic_atom": 0}]}, "structure": {"cell": {"a": 7.472, "b": 8.193, "c": 5.094, "beta": 112.57}, "sites": [["Cu", "4g", 0, 0.3207, 0], ["V", "4i", 0.2032, 0, 0.4089], ["O", "2c", 0, 0, 0.5], ["O", "4i", 0.4051, 0, 0.7311], ["O", "8j", 0.1938, 0.1671, 0.2154]], "relaxed_in": "r²SCAN+U (U = 3 eV on Cu and 1 eV on V)", "starting_structure": "a calculated one from the Alexandria database"}, "ground_state": {"method": "r²SCAN+U", "program": "dft", "energy_above_hull_meV_per_atom": 16}, "notes_on_the_results": {"notes": ["By their coarse meshes of k-points, the list's energies can be several meV off.", "The crystal lies 16 meV per atom above another structure of this formula, a measured one (COD 9009357) in space group C2/c.", "Spins are opposed in all of the Cu–Cu pairs at 2.94 Å and in all at 3.91 Å. The spins form alternating (110) layers, 1.9 to 3.4 Å apart.", "This is the lowest state found from 18 collinear starts. The list's distances and energies, per Cu, are from rougher runs with fewer k-points, on the structure relaxed from parallel spins. With the full k-points, and relaxed only where that promised a gain, this state lies 5.9 meV per Cu below parallel spins. Relaxing this order promised next to no gain, so its structure is the one to which the parallel start relaxed. In rougher runs, whose k-points may differ, another magnetic order lies only 2.4 meV per Cu above the one that is given, and has a gap in r²SCAN+U that is about 0.3 eV narrower. The list leaves out further states, from −3.8 up.", "The electrons with a U may settle in several states, and this is the lowest that a search found in this cell."]}}